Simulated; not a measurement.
{"formula": "Cs3Nb2AsSe11", "space_group": "Cc", "property": "each d shell's own U and V, and the gap and moments with them", "method": {"name": "linear response for U and V, starting from the crystal as relaxed in r²SCAN+rVV10", "program": "dft", "settings": {"element": "Nb"}, "run_in": "PBEsol+U+V", "as_run": ["The DFT code calculated U and V by linear response in PBEsol, without spin and with no atom moved, and repeated that until they were self-consistent."], "by_quantity": ["band gap: PBEsol with its own U and V"], "in_general": "U, the repulsion within a d shell, and V, that with the ligands' p shells, come from their occupations' response to shifted levels, self-consistently in PBEsol, on the ground state's structure and magnetic order. A U belongs to its functional and orbitals, here the 2+ ions'. Gaps missed measured ones by 0.7 eV on average. A 3d oxide's valence top can be falsely O p, as in LiCoO₂. The DFT code calculates the states, their responses and each U and V. Our own scripts take means, gaps and orbitals' shares from its outputs, and the middle of any V that it gives only as a range.", "caveats": ["U and V are calculated, but the orbitals on which they act were chosen here partly for giving gaps nearer to some measured ones, perhaps including this crystal's."]}, "notes": ["The DFT code calculated U and V by linear response in PBEsol, without spin and with no atom moved, and repeated that until they were self-consistent."], "values": {"mean_U_by_linear_response_in_eV": 3.54, "mean_V_to_the_ligands_by_linear_response_in_eV": 0.43, "band_gap_by_PBEsol+U+V_in_eV": 1.25, "largest_moment_of_an_atom_by_PBEsol+U+V_in_μB": 0, "d_share_of_the_valence-band_top_by_PBEsol+U+V_in_%": 3}, "structure": {"cell": {"a": 15.275, "b": 13.748, "c": 10.223, "beta": 98.51}, "sites": [["Cs", "4a", 0, 0.0682, 0], ["Cs", "4a", 0.1064, 0.4217, 0.7595], ["Cs", "4a", 0.2501, 0.0761, 0.6695], ["Nb", "4a", 0.1967, 0.2325, 0.2742], ["Nb", "4a", 0.3784, 0.2998, 0.0877], ["As", "4a", 0.4628, 0.1658, 0.8279], ["Se", "4a", 0.0268, 0.1659, 0.6712], ["Se", "4a", 0.0874, 0.31, 0.0856], ["Se", "4a", 0.1132, 0.3379, 0.4324], ["Se", "4a", 0.1305, 0.0868, 0.3299], ["Se", "4a", 0.2024, 0.2122, 0.0195], ["Se", "4a", 0.2929, 0.4608, 0.029], ["Se", "4a", 0.3005, 0.4055, 0.2478], ["Se", "4a", 0.3229, 0.2586, 0.4736], ["Se", "4a", 0.3638, 0.1716, 0.2918], ["Se", "4a", 0.3907, 0.1115, 0.013], ["Se", "4a", 0.3954, 0.3221, 0.8352]], "relaxed_in": "r²SCAN+rVV10", "starting_structure": "a measured one from the Crystallography Open Database"}, "notes_on_the_results": {"notes": ["U: Nb1 3.53 and Nb2 3.56 eV. V: Nb–Se 0.64 eV at 2.35 Å and 0.30 eV at 2.94 Å, with 0.31 to 0.54 eV at lengths between.", "Raising the d levels of one Nb atom drives electrons out of its shell at 0.809 per eV with the potential held, and at 0.215 once the other electrons have responded, on average over the Nb atoms. U is roughly the difference of those two rates' reciprocals.", "Occupations of the natural d orbitals, out of 1: Nb1, 3.53 electrons, 0.41, 0.39 × 2, 0.30, 0.28 of each spin; Nb2, 3.49 electrons, 0.42, 0.39, 0.34, 0.31, 0.28 of each spin.", "Band gap: U and V give 1.25 eV, the same U alone gives 1.18 eV, and plain PBEsol gives 1.16 eV.", "Within 0.3 eV of the k-mesh's band edges, the valence band is 90% Se p and 3% Nb d, and the conduction band 57% Se p, 18% As p and 11% Nb d. Here d is counted on the 2+ ions' orbitals."]}, "run_times": {"this_calculation": ["PBEsol+U+V self-consistent Hubbard parameters by DFPT with ground states and bands (34 atoms, 2 k-points, 2-point q-mesh): 29 min on 60 vCPUs (AMD EPYC)."]}}